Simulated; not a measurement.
{"formula": "V2Ru5Ir", "space_group": "Cm", "property": "optical response and colour of a metal", "method": {"name": "r²SCAN", "program": "dft", "known_error": "In our tests on 21 metals, its reflectance near 633 nm missed the measured one by 4 percentage points in the median, but by 19 to 28 in copper, TiN and AuAl₂, and in an earlier test by 38 in VN."}, "notes": ["The spectrum is that of independent particles, without local fields or spin–orbit coupling. The free electrons' damping isn't calculated, but taken as 0.1 eV. The transitions between bands are smeared by 0.1 eV, and their lifetimes, which would smooth peaks and dips, are left out.", "A reflectance is a flat surface's at normal incidence, and the colour is that of its mirror reflection in daylight. They and ε are means over polarisations. The film is free-standing and has that mean ε, and the sunlight is AM1.5G. The sphere is far smaller than the wavelength, and a value for a range is a mean over photon energy. The dip is the lowest clear local minimum from 390 to 750 nm, and its place is only rough.", "The lowest plasmon is taken as the first energy at which ε₁ rises through zero with an ε₂ under 2, or under 5 if that zero is sharp. The strongest peak of energy loss can lie far higher. Over 8 eV ε₁ often grazes zero, so the plasmon can be many eV wide, and another zero could have counted. Its energy hasn't been tested against measurement."], "values": {"unscreened_plasma_energy_of_free_electrons_eV": 4.67, "least_unscreened_plasma_energy_over_polarisations_eV": 4.44, "polarisation_of_plasmon_and_onset": "in the direction in which the crystal conducts best", "lowest_plasmon_eV": 10.83, "interband_onset_eV": null, "reflectance_percent": {"450 nm": 70, "550 nm": 68, "633 nm": 66, "650 nm": 65}, "permittivity_at_633_nm": {"ε1": 5.7, "ε2": 48}, "dip_in_reflectance": {"wavelength_nm": 670, "reflectance_percent": 65}, "interband_ε2": {"0.5 eV": 117, "0.75 eV": 89, "1 eV": 75, "1.25 eV": 57, "1.5 eV": 49, "2 eV": 49, "3 eV": 34, "5 eV": 9.9}, "colour_CIELAB": {"L*": 86, "a*": -1, "b*": -2, "C*": 2}, "sunlight_absorbed_by_an_opaque_piece_percent": 31, "daylight_through_a_10_nm_film_percent": 7, "width_of_hyperbolic_range_eV": 0.0, "absorption_of_a_small_sphere_in_water_um2_per_um3": {"400 to 700 nm": 5.9, "700 to 1350 nm": 2.6}, "mean_interband_ε2_from_800_to_2500_nm": 74}, "structure": {"cell": {"a": 8.565, "b": 5.431, "c": 6.294, "beta": 132.53}, "sites": [["V", "2a", 0, 0, 0], ["V", "2a", 0.4451, 0, 0.3632], ["Ru", "2a", 0.5156, 0, 0.0182], ["Ru", "4b", 0.1851, 0.2484, 0.8605], ["Ru", "4b", 0.2613, 0.2485, 0.5065], ["Ir", "2a", 0.9316, 0, 0.3491]], "relaxed_in": "r²SCAN", "starting_structure": "a calculated one from the Alexandria database"}, "ground_state": {"method": "r²SCAN", "program": "dft", "energy_above_hull_meV_per_atom": 17, "magnetic_order": "none"}, "notes_on_the_results": {"notes": ["The free electrons' plasma energy is 4.67 eV (4.9 perpendicular to the ab plane, 4.6 along b and 4.4 along a). The plasmon is given for light polarised in the direction in which the crystal conducts best. That polarisation's ε₁ first rises through zero at 0.86 eV, but with an ε₂ of 75 that is too damped to count as a plasmon. The lowest zero that is sharp, or has little loss, is the plasmon at 10.83 eV.", "For light polarised in the direction in which the crystal conducts best, the ε₂ of the transitions between bands is already over 1 at 0.3 eV, the lowest energy that is looked at, so no onset is given. A clear window, in which it stays under 1 just above the plasmon, is looked for only where the plasmon lies under 5 eV.", "At 633 nm, by axis, ε is −5.2 + 48i at 15° from a, 7.8 + 48i at 28° from c and 14 + 50i along b. Depending on the polarisation, the reflectance runs from 64 to 68%, a contrast of 4 points.", "The absorption of a small sphere of it in water has no strong, clear peak between 0.5 and 5 eV, but rises to 34 μm² per μm³ by 5 eV. The sphere's plasmon needs ε₁ near −3.5 and a small ε₂.", "From 1.33 eV to 2.32 eV, ε₁ is negative for one polarisation and positive for another, and that is the widest of several such stretches. But to count as hyperbolic it has to be larger in size than ε₂ in both, and no such range is 0.05 eV wide. Within that stretch it comes nearest at 1.72 eV, where ε is −7.4 + 52i at 11° from a and 12 + 44i along b."]}, "run_times": {"this_property": ["r²SCAN single point with independent-particle optics (8 atoms, 576 k-points, 138 bands, k·p interpolation between the k-points): 3.1 min on 4 vCPUs (Intel Xeon)."]}}